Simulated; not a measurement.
{"formula": "UHCl2", "space_group": "P6_3/mmc", "property": "electric field gradients and quadrupole couplings", "method": {"name": "r²SCAN+rVV10", "program": "dft", "known_error": "In our tests on 74 crystals, none a known magnet or with a U, 83 quadrupole couplings lay typically 10% from the measured ones, but small ones can be far off, and in four salts with nearly degenerate d orbitals Fe's Mössbauer splittings were mostly 1.6 to 3 times too large."}, "notes": ["The gradients are for atoms at rest. Vzz is the tensor's principal value of largest size. A coupling is the size of eQVzz/h, for the isotope's tabulated quadrupole moment Q (Stone, IAEA, INDC(NDS)-0833, 2021).", "Spin–orbit coupling is left out, which can move the gradients at and beside U. In our tests it moved some heavy elements' by next to nothing, and Bi's in Bi₂Se₃ by over half.", "The gradients are those of the magnetic state, whose order, uneven filling of the orbitals or slight distortion can give a site a gradient or an asymmetry that the structure's symmetry forbids. Where it makes a site's atoms differ, the largest is given. An NQR line leaves out the hyperfine field of that order, which would split it.", "Our tests had no ²H.", "The remaining notes are on the crystal's structure and ground state.", "A partly filled 5f shell has several states in r²SCAN, and a calculation can end in one that is up to 0.1 eV per atom above the lowest, with another gap and another ranking of the magnetic orders.", "The ground state's moments on uranium are the spins alone, without the orbital moments that spin–orbit coupling brings. The real moments on uranium, and their order, may be quite different, or they may vanish.", "r²SCAN puts the filled 5f levels of uranium too high and the empty ones too low, so the real gap may be much wider than r²SCAN's, as it was by 1.5 to 2 eV in our tests of three dioxides.", "With spin–orbit coupling a gap in r²SCAN+rVV10 is usually too narrow, so it needn't be nearer the real one than the gap without.", "r²SCAN+rVV10 can choose the wrong magnetic order, or give one to a crystal that really has none."], "caution": "The crystal's structure or ground state is in some doubt; see the notes after the results.", "structure": {"cell": {"a": 3.915, "c": 12.89}, "sites": [["U", "2b", 0, 0, 0.25], ["H", "2c", "1/3", "2/3", 0.25], ["Cl", "4f", "1/3", "2/3", 0.6113]], "relaxed_in": "r²SCAN+rVV10", "starting_structure": "a calculated one from the Open Quantum Materials Database"}, "values": {"sites": {"U": {"Vzz_1e21_V_per_m2": null}, "H": {"Vzz_1e21_V_per_m2": -0.49, "asymmetry": 0.02, "isotope": "2H", "quadrupole_coupling_size_MHz": 0.034, "highest_NQR_line_MHz": 0.026}, "Cl": {"Vzz_1e21_V_per_m2": -0.61, "asymmetry": 0.46, "Vzz_axis": "towards a neighbouring H", "isotope": "35Cl", "quadrupole_coupling_size_MHz": 1.21, "highest_NQR_line_MHz": 0.624}}}, "ground_state": {"method": "r²SCAN+rVV10", "program": "dft", "energy_above_hull_meV_per_atom": 19, "magnetic_order": "antiferromagnetic"}, "notes_on_the_results": {"notes": ["In 10²¹ V/m², Vzz comes out as +28.6 (asymmetry 0.04) at U. That isn't given as a value, since the f shell may be partly filled, and this calculation can't be relied on for which of its orbitals are filled.", "By Löwdin's projections, Cl's p orbital along the axis of Vzz holds 1.78 electrons, and the two across it 1.77 each on average. These counts move charge from anions to cations, so they compare only between sites with like neighbours, and to about 0.03 electron. In our tests an imbalance of under 0.2 electron followed the gradient poorly.", "The remaining notes are on the crystal's structure and ground state.", "In its magnetic order, a distortion strains the crystal by up to 0.2% and shifts atoms by up to 0.02 Å, which is averaged out in the structure that is given."]}, "run_times": {"this_property": ["r²SCAN+rVV10 single point with electric field gradients (16 atoms, 112 k-points, spin-polarised): 17 s on 16 vCPUs (AMD EPYC).", "r²SCAN+rVV10 single point (16 atoms, 112 k-points, spin-polarised): 35 s on 16 vCPUs (Intel Xeon).", "Together these used 14 vCPU-minutes."]}}